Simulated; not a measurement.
{"subject": "Diffusion of one Ti adatom on Au(111) under 3% of biaxial compression", "series": ["Adatoms on Au(111) under 3% of biaxial compression, in which the adatom changes", "Ti adatoms on Au(111), under strain, in which the biaxial strain changes"], "substrate": "The cell has Au₆₄ and one adatom, in 11.25 × 11.25 Å at 60°, and is 22.6 Å high. It was cut from the fcc crystal (a = 4.101 Å in r²SCAN+rVV10), with close-packed rows along x, and its lowest 32 atoms are held. The clean slab was relaxed in each semilocal method, also from one random shake, which found nothing lower by over 0.02 eV. No other reconstruction was tried, whatever the real face does.", "method": {"r²SCAN+rVV10": "Plane-wave PAW in the DFT code, with a cutoff of 450 eV (the middle of a smooth one), 3 × 3 k-points centred on Γ, Gaussian smearing of 0.15 eV extrapolated to zero, and a dipole correction. Spin is collinear, with a free moment. Each site and saddle is converged to 0.03 eV/Å on DFT's own forces, and each saddle's DFT curvature along its path is negative or nearly zero, unless a doubt says otherwise. Forces had an SCF tolerance of 1e-6 eV an atom, which is looser than the default. Each energy had the default, and the program's search for lower electronic states.", "PBEsol": "Converged in the same way at its own lattice constant (-0.4%), with a cutoff of 420 eV. Its points began at r²SCAN+rVV10's, and it had no search of its own for other sites or paths.", "RPBE": "Converged in the same way at its own lattice constant (+2.4%), with a cutoff of 420 eV. r²SCAN+rVV10's points didn't give its barriers, so it had a search of its own, from those paths.", "search": "The learned potential PET-MAD-S v1.6.0 and then PET-OMat-S v1.0.0, corrected to this case's 27 r²SCAN+rVV10 points, proposed the structures. From 6 unlike places it found 1 site and traced 2 paths between sites, and 2 exchanges with one surface atom, of which DFT followed the lowest if it came within about 0.6 eV of the hops. Every energy here is DFT's, but which sites a saddle joins, and the stability of each point in other directions, rest on that corrected potential.", "left_out": "The energies have no zero-point or thermal part, and no spin–orbit coupling. The cell is neutral, and the surface has no defects but those named."}, "known_errors": ["No measurement on a strained, capped, alloyed or partly covered metal was compared. Against 87 measured barriers on flat faces, mostly of metals, r²SCAN+rVV10's median error is 26% (0.08 eV), more often too high than too low, which misses our mark of 20%. Between cases that share an adatom or a substrate and differ by over 0.1 eV, it has the right order in 169 of 186 pairs, with a mean error of 47% of the mean difference. The measurements have errors too, and those of different laboratories sometimes differ severalfold. On the 67 that all three have, the median errors are 25% in r²SCAN+rVV10, 26% in PBEsol and 19% in RPBE.", "Against 26 measured adsorption energies of metal atoms, nearly all on metals, r²SCAN+rVV10's median error is 26% (0.53 eV; always guessing the measured median gives 15%), and it binds too strongly in 21. That misses our mark of 10%.", "A harder search from other starts, begun on another potential, was made for 24 random cases of this sort. It changed none of 31 barriers by over 0.03 eV, and 2 more had a value in only one of the searches. Rearranged structures are only met by chance, and it met one over 0.1 eV below the usual search's lowest in 1 of those cases. In one its lowest site was 1.6 eV (20%) higher.", "In 15 random cases on flat metals, two more layers with a finer k-mesh and more vacuum changed barriers by a mean of 0.01 eV (2% of their mean size) and at most 0.03 eV, and adsorption energies by a mean of 0.04 eV (1% or less of their mean size) and at most 0.14 eV. In 1 case the larger cell gave no barrier. In one more the two cells' lowest sites were unlike structures, 2.8 eV apart.", "In 11 random cases on flat metals, a wider cell changed barriers by a mean of 0.01 eV (3% of their mean size) and at most 0.07 eV, and adsorption energies by a mean of 0.04 eV (1% of their mean size) and at most 0.11 eV. In one more the two cells' lowest sites were unlike structures, 1.1 eV apart."], "meanings": "An adsorption energy is from the clean slab and the free atom, and is negative where the atom binds. A barrier for hopping is the highest saddle on the lowest route that was found from the adatom's lowest site to a copy of it, less that site's energy. A structure counts as rearranged, and not as a site, if an atom of the slab has left its place, or if the adatom lies over 2 Å below where it would touch the slab from above (by covalent radii). In an exchange the adatom takes a surface atom's place, and that atom becomes the adatom. Its barrier also counts from the lowest site.", "doubts": ["Some of these results are doubtful; see the notes after them."], "energies_eV": {"barrier for hopping, in the easiest direction": {"r²SCAN+rVV10": 0.064, "PBEsol": 0.023, "RPBE": 0.077}, "barrier for exchange with a surface atom": {"r²SCAN+rVV10": 0.471, "PBEsol": 0.489, "RPBE": 0.18}, "adsorption energy": {"r²SCAN+rVV10": -3.781, "PBEsol": -4.249, "RPBE": -3.459}, "energy after an exchange, from the adatom's lowest site": {"r²SCAN+rVV10": -1.569}}, "not_found": ["The adsorption energy in the rearranged structure isn't given in r²SCAN+rVV10, as a structure that it uses has a whole endless row of the surface slid along, which only so small a cell allows."], "agreement_between_methods": ["The barrier for hopping spans 0.054 eV among these 3 methods, or 99% of their mean size.", "The adsorption energy spans 0.790 eV among these 3 methods, or 21% of their mean size.", "Of the easiest hop and exchange, the easiest hop is lower in r²SCAN+rVV10, PBEsol and RPBE.", "They agree on the sign of each energy that more than one of them gives."], "rates_per_second": {"about": "At 25, 100, 250 and 400 °C, for crossing one copy of that saddle from the site that its barrier counts from, by transition-state theory with no tunnelling or recrossing. Every method takes r²SCAN+rVV10's prefactors, which treat the adatom alone, on a held slab, as a quantum harmonic oscillator. The prefactors haven't been checked against measurements, and an error of 0.1 eV in a barrier changes a rate 49-fold at 25 °C and 5.6-fold at 400 °C.", "hopping, in the easiest direction": {"prefactor": "2.8e12, 2.8e12, 2.7e12, 2.7e12 (from vibrations of 2.3, 4.3 and 6.4 THz at the site, and 3.7 and 6.2 THz across the saddle)", "note": "The barrier is under 3 kT from 25 °C in r²SCAN+rVV10, PBEsol and RPBE. The motion is then no longer by separate hops, and the rate is only a scale.", "r²SCAN+rVV10": "2.3e11, 3.8e11, 6.6e11, 9.1e11", "PBEsol": "1.1e12, 1.3e12, 1.6e12, 1.8e12", "RPBE": "1.4e11, 2.5e11, 5.0e11, 7.3e11", "fastest_over_slowest": "8.2, 5.4, 3.3, 2.5"}, "exchange with a surface atom": {"prefactor": "2.8e12, 2.8e12, 2.7e12, 2.7e12 (assumed to be that for hopping in the easiest direction, so these rates may be tenfold off or more)", "r²SCAN+rVV10": "3.0e4, 1.2e6, 8.0e7, 8.2e8", "PBEsol": "1.5e4, 6.9e5, 5.3e7, 6.0e8", "RPBE": "2.5e9, 1.0e10, 5.1e10, 1.2e11", "fastest_over_slowest": "1.7e5, 1.5e4, 9.5e2, 2.1e2"}}, "routes_in_r²SCAN+rVV10": {"barrier for hopping, in the easiest direction": "Routes of this height span the whole plane. On the corrected potential one of them has 2 moves, of 1.4 and 1.4 Å, and advances by (-2.8, 0.0) Å.", "barrier for exchange with a surface atom": "On the corrected potential the Au atom that is pushed out ends 2.6 Å from where the adatom was."}, "sites_and_saddles_in_r²SCAN+rVV10": {"lowest site": {"place": "a bridge", "nearest_neighbours_A": "2 Au at 2.57, 1 Au at 2.84, 1 Au at 2.88", "height_over_the_clean_slab's_outermost_atom_A": 1.93, "most_displaced_atom_of_the_slab": "Au, by 0.33 Å", "adatom's_Bader_charge_e": 1.25, "adatom's_Hirshfeld_moment_muB": 1.81, "cell's_moment_muB": 1.86, "change_in_the_work_function_eV": -1.08, "atoms_around_the_adatom_A": "Ti 0.00 0.00 0.00; Au -0.80 -1.31 -2.05; Au 0.74 1.35 -2.05; Au 2.02 -1.16 -1.62; Au -2.07 1.20 -1.60; Au 0.69 -3.66 -1.86; Au 3.52 1.24 -1.86; Au -3.57 -1.20 -1.85; Au -0.74 3.70 -1.85"}, "saddle of the hop": {"energy_over_the_lowest_site_eV": 0.064, "place": "an hcp hollow (above an atom of the second layer)", "nearest_neighbours_A": "1 Au at 2.56, 2 Au at 2.62", "height_over_the_clean_slab's_outermost_atom_A": 1.97, "most_displaced_atom_of_the_slab": "Au, by 0.14 Å", "adatom's_Bader_charge_e": 1.21, "adatom's_Hirshfeld_moment_muB": 1.87, "cell's_moment_muB": 1.77, "change_in_the_work_function_eV": -1.14, "adatom's_rough_share_of_the_motion_along_the_path": 0.67, "atoms_around_the_adatom_A": "Ti 0.00 0.00 0.00; Au 0.00 -1.55 -2.04; Au -1.45 1.03 -1.93; Au 1.45 1.03 -1.93; Au -2.80 -1.44 -1.83; Au 2.80 -1.44 -1.83; Au 0.00 3.44 -1.89"}, "saddle of the exchange": {"energy_over_the_lowest_site_eV": 0.471, "nearest_neighbours_A": "1 Au at 2.43, 2 Au at 2.53", "height_over_the_clean_slab's_outermost_atom_A": 1.72, "most_displaced_atom_of_the_slab": "Au, by 1.77 Å, with its neighbours 1 Ti at 2.43 Å", "adatom's_Bader_charge_e": 1.39, "adatom's_Hirshfeld_moment_muB": 1.42, "cell's_moment_muB": 1.5, "change_in_the_work_function_eV": -0.66, "adatom's_rough_share_of_the_motion_along_the_path": 0.29, "atoms_around_the_adatom_A": "Ti 0.00 0.00 0.00; Au 2.10 -1.21 -0.21; Au -0.13 1.75 -1.82; Au -1.59 -0.77 -1.82; Au 2.59 1.49 -1.45; Au 0.00 -3.00 -1.45; Au -2.96 1.71 -1.69"}, "end of the exchange": {"energy_over_the_lowest_site_eV": -1.569, "nearest_neighbours_A": "1 Au at 2.51, 1 Au at 2.69, 2 Au at 2.74, 1 Au at 2.76, 1 Au at 2.77, 1 Au at 2.79, 1 Au at 2.83, 1 Au at 2.84, 1 Au at 2.99", "height_over_the_clean_slab's_outermost_atom_A": -0.26, "most_displaced_atom_of_the_slab": "Au, by 2.26 Å, with its neighbours 1 Ti at 2.51, 1 Au at 2.71 Å", "place": "in the place of the atom that it pushed out", "adatom's_Bader_charge_e": 1.63, "adatom's_Hirshfeld_moment_muB": 0.0, "change_in_the_work_function_eV": -0.18, "atoms_around_the_adatom_A": "Ti 0.00 0.00 0.00; Au -0.64 -1.05 2.19; Au 1.33 2.31 0.33; Au 2.71 -0.08 0.34; Au -1.44 2.31 0.33; Au 1.36 -0.88 -2.24; Au -0.04 1.56 -2.28; Au -1.44 -0.86 -2.22; Au 1.31 -2.47 0.43; Au -2.80 -0.10 0.44; Au -1.49 -2.59 0.14; Au 2.77 1.55 -2.27; Au -2.86 1.55 -2.25; Au -0.03 -3.32 -2.27"}, "rearranged structure": {"energy_over_the_lowest_site_eV": -1.171, "nearest_neighbours_A": "2 Au at 2.75, 1 Au at 2.78, 3 Au at 2.79, 2 Au at 2.80, 1 Au at 2.82", "height_over_the_clean_slab's_outermost_atom_A": -0.21, "most_displaced_atom_of_the_slab": "Au, by 3.49 Å, with its neighbours 3 Au at 2.70 Å", "adatom's_Bader_charge_e": 1.58, "adatom's_Hirshfeld_moment_muB": 0.67, "cell's_moment_muB": 0.72, "change_in_the_work_function_eV": -0.26, "atoms_around_the_adatom_A": "Ti 0.00 0.00 0.00; Au 1.37 2.36 0.35; Au -1.37 2.36 0.35; Au 1.40 0.77 -2.28; Au -1.40 0.77 -2.28; Au -2.77 -0.02 0.32; Au 2.77 -0.02 0.33; Au 1.43 -2.39 0.21; Au -1.43 -2.40 0.20; Au 0.00 -1.65 -2.28; Au 0.00 3.22 -2.28; Au 2.81 -1.67 -2.29; Au -2.82 -1.67 -2.29; Au -0.01 -3.34 2.29"}}, "in_the_other_searches": {"RPBE": {"lowest site": {"place": "a bridge", "nearest_neighbours_A": "2 Au at 2.56, 2 Au at 2.80", "size_of_the_adatom's_moment_muB": 1.56}, "saddle of the easiest hop": {"place": "0.3 Å from an fcc hollow (above no atom of the second layer)", "nearest_neighbours_A": "1 Au at 2.55, 1 Au at 2.60, 1 Au at 2.61", "size_of_the_adatom's_moment_muB": 1.6}}}, "clean_surface": {"work_function_eV": {"r²SCAN+rVV10": 5.29, "PBEsol": 5.27, "RPBE": 5.06}, "top_layer's_d_band_centre_from_the_Fermi_level_eV": {"r²SCAN+rVV10": {"Au": -3.7}}}, "free_atom": {"moment_muB": {"r²SCAN+rVV10": 4.0, "PBEsol": 4.0, "RPBE": 3.7}, "note": "Each is that method's lowest state, while the real atom has 2 unpaired electrons (by ASE's table)."}, "notes_on_the_results": {"doubts": ["The search in RPBE ended with a site or path that DFT hadn't converged and that might change a barrier.", "RPBE converged on a lower minimum than the one given, which the search's last paths don't include, so it may have missed a lower site.", "The search met a structure in which the atom has gone beneath the surface, or displaced or reacted with its atoms, and which is 1.17 eV lower in r²SCAN+rVV10 and 1.69 eV lower in RPBE. So any barriers are those of a metastable adatom, and the barrier to that structure, which wasn't calculated, may be lower.", "The separate search in RPBE gave a lower barrier for exchange with a surface atom. Its saddle isn't quite r²SCAN+rVV10's, so the difference may be a missed path's, and not the functional's.", "At the rearranged structure an atom far from the adatom has moved by 1.6 Å, so its energy probably depends on the cell's size."]}, "run_times": ["r²SCAN+rVV10 relaxation of a bulk metal in the DFT code (1 atoms): 8 s on 8 vCPUs (AMD EPYC).", "r²SCAN+rVV10 relaxation of a clean slab (64 atoms): 347 s on 16 vCPUs (AMD EPYC).", "search for sites and paths on the learned potential PET-MAD-S v1.6.0 (65 atoms): 456 s on 8 vCPUs (AMD EPYC).", "r²SCAN+rVV10 single points that steer the search in the DFT code, 8 runs (65 atoms): 18 to 32 s each on one H100.", "search for sites and paths on the learned potential PET-OMat-S v1.0.0, corrected to the DFT points so far, 9 runs (65 atoms): 103 to 241 s each on 8 vCPUs (AMD EPYC, Intel Xeon).", "r²SCAN+rVV10 points that settle a minimum, and its search for lower states, in the DFT code, 3 runs (65 atoms): 32 to 37 s each on one H100.", "r²SCAN+rVV10 points that settle a saddle, and its search for lower states, in the DFT code, 3 runs (65 atoms): 45 to 64 s each on one H100.", "r²SCAN+rVV10 single point of a clean slab, with the search for lower states, in the DFT code (64 atoms): 817 s on 16 vCPUs (AMD EPYC 9755).", "r²SCAN+rVV10 states of a free atom in the DFT code (1 atoms): 146 s on 8 vCPUs (AMD EPYC).", "r²SCAN+rVV10 single points for the adatom's vibrations in the DFT code, 2 runs (65 atoms): 43 to 77 s each on one H100.", "PBEsol relaxation of a bulk metal in the DFT code (1 atoms): 7 s on 8 vCPUs (AMD EPYC).", "PBEsol relaxation of a clean slab, 2 runs (64 atoms): 80 to 748 s each on 16 vCPUs (Intel Xeon).", "PBEsol single point of a clean slab, with the search for lower states, in the DFT code (64 atoms): 280 s on 16 vCPUs (AMD EPYC).", "PBEsol states of a free atom in the DFT code (1 atoms): 24 s on 8 vCPUs (AMD EPYC).", "PBEsol points that settle a minimum, and its search for lower states, in the DFT code (65 atoms): 44 s on one H100.", "PBEsol points that settle a saddle, and its search for lower states, in the DFT code, 3 runs (65 atoms): 58 to 61 s each on one H100.", "RPBE relaxation of a bulk metal in the DFT code (1 atoms): 7 s on 8 vCPUs (AMD EPYC).", "RPBE relaxation of a clean slab, 2 runs (64 atoms): 30 to 313 s each on 16 vCPUs (Intel Xeon).", "RPBE single point of a clean slab, with the search for lower states, in the DFT code (64 atoms): 246 s on 16 vCPUs (Intel Xeon).", "RPBE states of a free atom in the DFT code (1 atoms): 65 s on 8 vCPUs (AMD EPYC).", "RPBE points that settle a minimum, and its search for lower states, in the DFT code, 4 runs (65 atoms): 29 to 64 s each on one H100.", "RPBE points that settle a saddle, and its search for lower states, in the DFT code, 7 runs (65 atoms): 40 to 78 s each on one H100.", "RPBE single points that steer the search in the DFT code, 5 runs (65 atoms): 12 to 21 s each on one H100."]}